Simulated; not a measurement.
{"formula": "BiRhIrO6", "space_group": "P4_2nm", "property": "relaxed structure and formation energy", "method": {"name": "r²SCAN", "program": "The DFT code, and the DFT code for spin–orbit coupling, in r²SCAN's locally collinear form", "known_error": "On oxides and halides in our tests, it missed measured formation enthalpies by 0.07 eV per atom and volumes by 1% on average. Its competing phases and elements may have used any of our builds. Put on one zero, their energies agreed within 0.13 meV per atom in nine of ten, but about one magnetic run in fifty ended in another state."}, "notes": ["A learned potential took the relaxation's first steps, and DFT finished it. No distortion of lower symmetry was looked for, except any that an order of spins or orbitals brings, so the crystal may be unstable against one.", "The hull is built from a list of measured and predicted phases of these elements, in the same method. Most of those were relaxed by a learned potential and then loosely by DFT, which in a few left the potential's cell as it was.", "In our tests the cohesive energies of 22 transition metals missed by 0.4 eV per atom on average, and a compound carries its elements' errors in proportion.", "Without spin–orbit coupling, which lowers free atoms of Tl, Pb, Bi and Po, the cohesive energy is too high.", "The states at the Fermi level are averaged over about 0.1 eV.", "A label such as O1 counts that element's sites, in the structure's order.", "Our list of phases has no other structure of this formula, so none was compared.", "Without a U, r²SCAN can turn an insulating oxide or halide with moments into a metal.", "The magnetic orders were compared without spin–orbit coupling, which is strong on Ir, and can change which is lowest.", "r²SCAN can give a metal moments that are too large, or that the real one lacks, and can choose the wrong order."], "caution": "Some of these results are doubtful; see the notes after them.", "structure": {"cell": {"a": 4.695, "c": 9.712}, "sites": [["Bi", "2a", 0, 0, 0], ["Rh", "2a", 0, 0, 0.333], ["Ir", "2a", 0, 0, 0.6679], ["O", "4c", 0.1752, 0.1752, 0.5014], ["O", "4c", 0.1974, 0.1974, 0.8227], ["O", "4c", 0.2058, 0.2058, 0.1775]], "relaxed_in": "r²SCAN", "before_relaxation": {"source": "a calculated one from the Alexandria database", "space_group": "P4_2nm", "cell": {"a": 4.783, "c": 9.84}, "sites": [["Bi", "2a", 0, 0, 0], ["Rh", "2a", 0, 0, 0.3326], ["Ir", "2a", 0, 0, 0.6678], ["O", "4c", 0.1727, 0.1727, 0.5017], ["O", "4c", 0.1989, 0.1989, 0.8209], ["O", "4c", 0.209, 0.209, 0.1784]]}}, "values": {"formation_energy_eV_per_atom": -0.933, "energy_above_hull_meV_per_atom": 91, "cohesive_energy_eV_per_atom": 4.48, "band_gap_eV": 0.0, "states_at_fermi_level_per_eV_per_atom": 0.37, "unenhanced_sommerfeld_coefficient_mJ_per_K2_per_mol_of_atoms": 0.87, "density_g_per_cm3": 9.31, "volume_Å3_per_atom": 11.9, "magnetic_order": "antiferromagnetic", "kind_of_order_is_decided_in_this_method": false, "net_moment_μB_per_formula_unit": 0.0, "formation_energy_with_spin_orbit_eV_per_atom": -0.893, "band_gap_with_spin_orbit_eV": 0.0, "states_at_fermi_level_with_spin_orbit_per_eV_per_atom": 0.37, "dimensions_of_bonding": 3, "is_polar": true, "nearest_neighbours_Å": {"Ir–O": 1.96, "Rh–O": 2.01, "Bi–O": 2.16}, "neighbours": {"Bi": "6 O (4 at 2.16 and 2 at 2.20 Å) [BiO₆ octahedron, angles 75 to 104°]", "Rh": "6 O (4 at 2.01 and 2 at 2.04 Å) [RhO₆ octahedron, angles 71 to 102°]", "Ir": "6 O (2 at 1.96 and 4 at 1.99 Å) [IrO₆ octahedron, angles 71 to 103°]", "O1": "1 Ir at 1.99 Å, 1 Rh at 2.01 Å and 1 Bi at 2.16 Å", "O2": "1 Ir at 1.99 Å, 1 Rh at 2.01 Å and 1 Bi at 2.16 Å", "O3": "1 Ir at 1.96 Å, 1 Rh at 2.04 Å and 1 Bi at 2.20 Å"}, "shortest_distances_of_other_pairs_Å": {"Bi–Ir": 3.23, "Bi–Rh": 3.23, "Rh–Ir": 3.25}, "lowest_mixture_of_other_formulas": [{"formula": "RhIrO4", "space_group": "Cmmm", "share_of_atoms": 0.5, "formation_energy_eV_per_atom": -0.981, "structure_is_from": "OQMD"}, {"formula": "Bi3IrO7", "space_group": "P-1", "share_of_atoms": 0.306, "formation_energy_eV_per_atom": -1.172, "structure_is_by_analogy": true}, {"formula": "Bi3Rh3O11", "space_group": "Pn-3", "share_of_atoms": 0.157, "formation_energy_eV_per_atom": -1.107, "structure_is_by_analogy": true}, {"formula": "O2", "space_group": "C2/m", "share_of_atoms": 0.037, "formation_energy_eV_per_atom": -0.028, "structure_is_from": "the Materials Project"}], "energy_above_that_mixture_meV_per_atom": 91}, "notes_on_the_results": {"notes": ["The values with spin–orbit coupling rest on a further run, with no atom moved and the spins started along c. All the others leave it out. In our tests on four compounds of Pb, formation energies lay 0.12 eV per atom below measured enthalpies on average without the coupling, and 0.03 below with it. The states vary steeply with energy near the Fermi level, so their average can be far from the density at that level itself.", "Through its 6 O, Bi shares edges with 1 Rh and 1 Ir, and corners with 4 Rh and 4 Ir. Through its 6 O, Rh shares edges with 1 Bi and 1 Ir, and corners with 4 Bi and 4 Ir. Through its 6 O, Ir shares edges with 1 Bi and 1 Rh, and corners with 4 Bi and 4 Rh.", "The formation energy is relative to rhombohedral Bi, fcc Rh, fcc Ir and O₂ molecules.", "The magnetic order is undecided, since the lowest states are too close to rank with confidence.", "With spin–orbit coupling, Ir's spin density can point many ways within each atom, and r²SCAN has no unique form for that. The run with it takes the locally collinear form, which follows the spin's direction at each point. The gap and Ir's spin can depend strongly on that choice, and on the code. The projected form, which is the DFT code's default and takes only the spin along one axis, tends to give narrower gaps, and the multicollinear form wider ones. None is known to be the most accurate. We haven't tested this form's energies or densities of states against another code."]}, "run_times": {"relaxation_and_ground_state": ["The learned potential PET-MAD, first guess at the structure, which DFT may not use (18 atoms): 15 s on 4 vCPUs (AMD EPYC).", "r²SCAN single point, 5 runs (18 atoms): from 15 s (75 k-points, spin-polarised) to 50 s (128 k-points, spin-polarised, light settings) on 4 vCPUs (Intel Xeon), summing to 2.9 min.", "r²SCAN single point, 7 runs (spin-polarised): from 8 s (18 atoms, 128 k-points, light settings) to 24 s (18 atoms, 432 k-points) on 16 vCPUs, summing to 1.7 min.", "r²SCAN relaxation (18 atoms, 192 k-points, spin-polarised, 6 steps): 18 s on 16 vCPUs (AMD EPYC).", "r²SCAN single point with band energies (18 atoms, 432 k-points, bands at 200 k-points, spin-polarised): 39 s on 16 vCPUs (AMD EPYC).", "r²SCAN single point (18 atoms, 108 k-points, with the density of states on a finer mesh, spin-polarised): 9.7 min on 4 vCPUs (Intel Xeon).", "r²SCAN+SOC single point (18 atoms, 108 k-points, with the density of states on a finer mesh): 1.9 h on 4 vCPUs (Intel Xeon).", "Together these used 9.2 vCPU-hours."]}}